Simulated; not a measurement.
{"formula": "ZnSiN2", "space_group": "Pna2_1", "property": "effective masses", "method": {"name": "r²SCAN without spin–orbit coupling or phonons, as the bare bands' conductivity masses, averaged over each edge's carriers at 300 K", "program": "The DFT code and BoltzTraP2 26.3.1", "known_error": "In our tests against HSE06 with spin–orbit coupling, r²SCAN's mean masses were 8% off for the electrons of 12 semiconductors and 13% off for the holes of nine, which were mostly too light."}, "notes": ["A carrier's mass is the harmonic mean over directions.", "The distance to the next band is the least at one k-point, among the states within 0.1 eV of the edge.", "Coordinates of k are in the reciprocal axes of the conventional cell.", "The remaining notes are on the crystal's structure and ground state.", "The gap in r²SCAN is typically 20 to 30% too narrow, by our tests."], "values": {"electron_mass_mₑ": 0.35, "electron_masses_by_direction_mₑ": {"along c": 0.33, "along b": 0.34, "along a": 0.38}, "electron_density_of_states_mass_mₑ": 0.34, "effective_density_of_conduction_states_at_300_K_per_cm3": 5.1e+18, "conduction_bottom_at": "Γ", "distance_to_the_next_conduction_band_eV": 2.01, "hole_mass_mₑ": 1.4, "hole_masses_by_direction_mₑ": {"along c": 0.6, "along a": 3.1, "along b": 4.4}, "hole_density_of_states_mass_mₑ": 4.1, "effective_density_of_valence_states_at_300_K_per_cm3": 2.1e+20, "valence_top_at": "zone-boundary point k = (0, 0.5, 0.5)", "distance_to_the_next_valence_band_eV": 0.0}, "structure": {"cell": {"a": 5.235, "b": 6.254, "c": 5.022}, "sites": [["Zn", "4a", 0.0837, 0.1245, 0], ["Si", "4a", 0.0727, 0.6251, 0.0009], ["N", "4a", 0.0555, 0.5988, 0.3468], ["N", "4a", 0.1077, 0.1519, 0.4055]], "relaxed_in": "r²SCAN", "starting_structure": "a calculated one from the Materials Project"}, "ground_state": {"method": "r²SCAN", "program": "dft", "energy_above_hull_meV_per_atom": 0, "magnetic_order": "none"}, "notes_on_the_results": {"notes": ["Two bands meet at the valence top."]}, "run_times": {"this_property": ["r²SCAN single point with band energies, 2 runs (16 atoms, 72 k-points): 11 s (bands at 1 k-point) and 33 s (bands at 63 k-points) on 4 vCPUs (Intel Xeon).", "r²SCAN single point with band energies, 5 runs (16 atoms, 72 k-points): from 18 s (bands at 256 k-points) to 28 s (bands at 320 k-points) on 16 vCPUs, summing to 1.9 min.", "BoltzTraP2, band interpolation and Boltzmann transport (16 atoms, 7 bands, 817 irreducible k-points): 41 s on 4 vCPUs (AMD EPYC).", "Together these used 37 vCPU-minutes."]}}